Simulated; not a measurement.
{"formula": "La5Pb3", "space_group": "P6_3/mcm", "property": "plasma frequency and Fermi velocity", "method": {"name": "r²SCAN", "program": "The DFT code and BoltzTraP2 26.3.1", "known_error": "In our tests on 28 metals, its plasma frequencies missed the measured ones by 13% in the median and were mostly too high, most of all in the magnets Fe and FeSn, at 1.7 and 2.6 times the measured."}, "notes": ["BoltzTraP2 interpolated the bands from 240 irreducible k-points. The sums over the Fermi surface are at 300 K, without spin–orbit coupling. The plasma frequency is Drude's, unscreened. All electrons are taken to have one mean free path λ, which isn't calculated. Correlations that make electrons heavier are left out.", "These are the figures of the magnetic order that is given, and can change much with that order.", "The remaining notes are on the crystal's structure and ground state.", "r²SCAN can give a metal moments that are too large, or that the real one lacks, and can choose the wrong order."], "values": {"plasma_frequency_eV": 1.52, "rms_fermi_velocity_1e5_m_per_s": 2.52, "resistivity_times_mean_free_path_1e-16_ohm_m2": 58.5, "lowest_plasma_frequency_eV": 0.89, "highest_plasma_frequency_eV": 2.31, "resistivity_times_mean_free_path_along_best_axis_1e-16_ohm_m2": 26.8, "resistivity_times_mean_free_path_along_worst_axis_1e-16_ohm_m2": 144, "spin_polarisation_of_current_percent": 85}, "structure": {"cell": {"a": 9.717, "c": 6.962}, "sites": [["La", "4d", "1/3", "2/3", 0], ["La", "6g", 0.2611, 0, 0.25], ["Pb", "6g", 0.6175, 0, 0.25]], "relaxed_in": "r²SCAN", "starting_structure": "a calculated one from the Materials Project"}, "ground_state": {"method": "r²SCAN", "program": "dft", "energy_above_hull_meV_per_atom": 0, "magnetic_order": "ferromagnetic"}, "notes_on_the_results": {"notes": ["The plasma frequency is 0.89 eV in the ab plane and 2.31 along c, with a root mean square of 1.52.", "The resistivity times λ is 144 × 10⁻¹⁶ Ω m² in the ab plane and 26.8 along c, with a harmonic mean of 58.5.", "The mean plasma frequency is 1.46 eV for the majority spin and 0.42 eV for the minority spin, which add in squares. In these sums the two spins have 0.44 and 0.06 states per eV and atom, with root-mean-square velocities of 2.57 and 2.07 × 10⁵ m/s. With one relaxation time, the current's spin polarisation is 85%, in favour of the majority spin."]}, "run_times": {"this_property": ["r²SCAN single point with band energies, 7 runs (16 atoms, 175 k-points, spin-polarised): from 35 s (bands at 20 k-points) to 2.6 min (bands at 320 k-points) on 16 vCPUs (AMD EPYC), summing to 11 min.", "BoltzTraP2, band interpolation and Boltzmann transport, 4 runs (16 atoms, 21 bands): from 4 s (20 irreducible k-points) to 5 s (240 irreducible k-points) on 4 vCPUs (AMD EPYC), summing to 18 s.", "Together these used 3.0 vCPU-hours."]}}